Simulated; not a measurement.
{"formula": "AgGaTeSe", "space_group": "I2_12_12_1", "property": "Raman spectrum", "method": {"name": "harmonic modes at Γ, from force constants by displacements in r²SCAN+rVV10, and Born charges and Raman tensors by perturbation theory in r²SCAN, with Placzek's formula for a powder's areas at 532 nm and 300 K, off resonance", "program": "The DFT code, with our own scripts for the modes, their symmetries and their areas", "known_error": "In our tests on 40 insulators, half of 110 measured Raman lines were met within 1.4%, and nine in ten within 7%; the line of largest area was the one that is measured strongest in 8 of 10 crystals (whose spectra we took from memory), and no efficiency was set against a measured one."}, "notes": ["Strongest means of largest area. Widths aren't calculated, and a narrow line may stand taller.", "Only a few kinds of bond are examined in naming a mode's motion, so it may also stretch others.", "Stability away from Γ wasn't calculated.", "The values leave out spin–orbit coupling.", "The remaining notes are on the crystal's structure and ground state.", "r²SCAN+rVV10 puts Cu's and Ag's filled d levels too high, so such a compound's gap is typically 0.6 to 1.1 eV too narrow, and can close.", "With spin–orbit coupling a gap in r²SCAN+rVV10 is usually too narrow, so it needn't be nearer the real one than the gap without."], "caution": "Some of these results are doubtful; see the notes after them.", "structure": {"cell": {"a": 6.056, "b": 6.284, "c": 11.436}, "sites": [["Ag", "4c", 0, 0.25, 0.1086], ["Ga", "4c", 0, 0.25, 0.6192], ["Te", "4a", 0.7381, 0, 0.25], ["Se", "4b", 0.25, 0.9623, 0]], "relaxed_in": "r²SCAN+rVV10", "starting_structure": "a calculated one from the Materials Project"}, "values": {"lines_allowed_by_symmetry": 21, "strongest_line_cm-1": 160, "strongest_line_percent_of_area": 59, "strongest_line_efficiency_1e-9_per_cm_per_sr": 9100, "total_efficiency_1e-9_per_cm_per_sr": 15000, "lines": [{"frequency_cm-1": 16, "symmetry": "B2", "area_percent_of_strongest": null, "kinetic_energy_and_motion": "Ag 61%, Te 23%"}, {"frequency_cm-1": 25, "symmetry": "B3", "area_percent_of_strongest": null, "kinetic_energy_and_motion": "Ag 60%, Se 22%"}, {"frequency_cm-1": 53, "symmetry": "B1", "area_percent_of_strongest": 6, "kinetic_energy_and_motion": "Ag 44%, Ga 26%, Te 22%"}, {"frequency_cm-1": 55, "symmetry": "A", "area_percent_of_strongest": 3, "kinetic_energy_and_motion": "Ag 74%"}, {"frequency_cm-1": 70, "symmetry": "B2", "area_percent_of_strongest": 1, "kinetic_energy_and_motion": "Te 44%, Ga 27%, Ag 27%"}, {"frequency_cm-1": 74, "symmetry": "B3", "area_percent_of_strongest": "<1", "kinetic_energy_and_motion": "Ga 41%, Se 31%, Ag 25%"}, {"frequency_cm-1": 115, "symmetry": "B3", "area_percent_of_strongest": 4, "kinetic_energy_and_motion": "Ag 53%, Te 25%, Ga 15%"}, {"frequency_cm-1": 126, "symmetry": "B2", "area_percent_of_strongest": 4, "kinetic_energy_and_motion": "Ag 43%, Se 30%, Ga 25%"}, {"frequency_cm-1": 133, "symmetry": "A", "area_percent_of_strongest": 20, "kinetic_energy_and_motion": "Te 66%, Ag 23%"}, {"frequency_cm-1": 135, "symmetry": "B1", "area_percent_of_strongest": 4, "kinetic_energy_and_motion": "Te 77%, Ag 18%"}, {"frequency_cm-1": 141, "symmetry": "B2", "area_percent_of_strongest": 9, "kinetic_energy_and_motion": "Te 59%, Ag 40%"}, {"frequency_cm-1": 144, "symmetry": "B1", "area_percent_of_strongest": 5, "kinetic_energy_and_motion": "Se 85%"}, {"frequency_cm-1": 151, "symmetry": "B3", "area_percent_of_strongest": 6, "kinetic_energy_and_motion": "Se 65%, Ag 33%"}, {"frequency_cm-1": 160, "symmetry": "A", "area_percent_of_strongest": 100, "kinetic_energy_and_motion": "Se 70%, Ga 17%"}, {"frequency_cm-1": 169, "symmetry": "B1", "area_percent_of_strongest": 2, "kinetic_energy_and_motion": "Te 59%, Se 32%; stretches Ga–Te"}, {"frequency_cm-1": 211, "symmetry": "B2", "area_percent_of_strongest": "<1", "kinetic_energy_and_motion": "Ga 62%, Te 38%; stretches Ga–Te"}, {"frequency_cm-1": 217, "symmetry": "B3", "area_percent_of_strongest": "<1", "kinetic_energy_and_motion": "Ga 75%, Te 24%; stretches Ga–Te"}, {"frequency_cm-1": 220, "symmetry": "A", "area_percent_of_strongest": 1, "kinetic_energy_and_motion": "Ga 65%, Se 25%; stretches Ga–Se and Ga–Te"}, {"frequency_cm-1": 224, "symmetry": "B1", "area_percent_of_strongest": "<1", "kinetic_energy_and_motion": "Se 51%, Ga 41%; stretches Ga–Se"}, {"frequency_cm-1": 229, "symmetry": "B3", "area_percent_of_strongest": "<1", "kinetic_energy_and_motion": "Se 54%, Ga 46%; stretches Ga–Se"}, {"frequency_cm-1": 230, "symmetry": "B2", "area_percent_of_strongest": "<1", "kinetic_energy_and_motion": "Ga 62%, Se 37%; stretches Ga–Se"}], "optical_modes_by_where_symmetry_allows_them": {"Raman": "4A", "Raman and infrared": "5B1 + 6B2 + 6B3"}, "mean_electronic_permittivity": 8.82}, "ground_state": {"method": "r²SCAN+rVV10", "program": "dft", "energy_above_hull_meV_per_atom": 15, "magnetic_order": "none"}, "notes_on_the_results": {"notes": ["Its lines under 50 cm⁻¹ aren't counted among the strongest, in the shares or in the efficiencies. They lie close to the laser's own line, and their areas go nearly as the inverse square of an unsure frequency. As calculated, and in percent of the strongest line above 50 cm⁻¹, those areas are under 1 at 16 and 2 at 25 cm⁻¹.", "In the vibration at 160 cm⁻¹, with the largest move of an atom taken as 0.1 Å, the first-order changes of length include +0.03 Å for Ga–Se (2.44 Å long), +0.05 Å for Ga–Te (2.60 Å long) and −0.08 Å for Ag–Se (2.67 Å long).", "With a least direct gap of only 0.81 eV in r²SCAN+rVV10, the Raman strengths are rough, and in our test a gap of 1.2 eV gave ZnO the wrong strongest line. They grow fast as a gap narrows, so any error in the gap shows in them, and a laser of 2.33 eV that is near the real gap, or above it, gives other strengths, by resonance.", "The lowest frequency is too near zero to tell whether the crystal would distort, since for such a vibration a real one under 20 cm⁻¹ can't be told from an imaginary one.", "Polar modes are given at their transverse frequencies, with only the Raman area that is scattered within about 15 cm⁻¹ of those. Their longitudinal and oblique waves scatter at other frequencies, up to 248 cm⁻¹, and are left out of the lines, the total and the shares."]}, "run_times": {"this_property": ["r²SCAN+rVV10 finite-difference Γ-point phonons with their ground state (8 atoms, 5×5×5 k-mesh): 2.9 min on 4 vCPUs (AMD EPYC 9R45).", "r²SCAN DFPT permittivity and Born charges with their ground state (8 atoms, 5×5×5 k-mesh, 7×7×7 k-mesh for the density and further k-points of its own for the field's response): 1.9 min on 16 vCPUs (AMD EPYC).", "r²SCAN DFPT Raman tensors and χ⁽²⁾ with their ground state (8 atoms, 4×4×4 k-mesh, 7×7×7 k-mesh for the density and further k-points of its own for the field's response): 40 min on 16 vCPUs (Intel Xeon).", "Together these used 11 vCPU-hours."]}}